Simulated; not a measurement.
{"formula": "Sc2Zn16Sn", "space_group": "R3m", "property": "Mössbauer parameters", "of": {"nucleus": "119Sn"}, "method": {"name": "r²SCAN", "program": "dft", "known_error": "In our tests its isomer shifts missed 27 measured ones by 0.12 mm/s on average, and its splittings were typically a quarter off, and too large for tin(II)."}, "notes": ["The parameters are for atoms at rest. Velocities are for the γ ray of 23.87 keV. The splitting has the sign of eQVzz, for the excited level's tabulated quadrupole moment Q of −132 mb (Stone, IAEA, INDC(NDS)-0833, 2021).", "The isomer shift is against CaSnO₃ or SnO₂, from the density at the nucleus by a straight line that is fitted to the measured shifts of 27 sites. How well it ranks similar crystals hasn't been tested.", "Spin–orbit coupling is left out, which can move the gradients at and beside Sn. In our tests it moved some heavy elements' by next to nothing, and Bi's in Bi₂Se₃ by over half.", "The remaining notes are on the crystal's structure and ground state.", "r²SCAN puts grey tin, the reference for Sn, about 0.1 eV per atom too far below white tin, the metal (against the real difference in Mehl et al., arXiv:2010.07168). So a metal's formation energy can be about 0.1 eV too high for each Sn atom, as our fit to measured intermetallics also finds, with a wide scatter. That changes its energy above the hull only where elemental Sn is a competing phase."], "values": {"sites": {"Sn": {"isomer_shift_mm_per_s": 2.01, "quadrupole_splitting_mm_per_s": 1.51, "Vzz_1e21_V_per_m2": -18.2, "asymmetry": 0, "Vzz_axis": "along c (towards a neighbouring Zn)"}}}, "structure": {"cell": {"a": 8.926, "c": 12.798}, "sites": [["Sc", "3a", 0, 0, 0], ["Sc", "3a", 0, 0, 0.324], ["Zn", "3a", 0, 0, 0.5531], ["Zn", "9b", 0.1593, 0.8407, 0.4914], ["Zn", "9b", 0.1631, 0.8369, 0.1503], ["Zn", "9b", 0.1791, 0.8209, 0.8342], ["Zn", "18c", 0.0012, 0.3189, 0.6582], ["Sn", "3a", 0, 0, 0.7608]], "relaxed_in": "r²SCAN", "starting_structure": "a calculated one from the Alexandria database"}, "ground_state": {"method": "r²SCAN", "program": "dft", "energy_above_hull_meV_per_atom": 28, "magnetic_order": "none"}, "notes_on_the_results": {"notes": ["By Löwdin's projections, Sn's valence shell holds 1.73 s and 3.99 p electrons, of which the p orbital along the axis of Vzz holds 1.40 electrons, and the two across it 1.29 each on average. These counts move charge from anions to cations, so they compare only between sites with like neighbours, and to about 0.03 electron. In our tests an imbalance of under 0.2 electron followed the gradient poorly. In a few test crystals an s electron was worth about +3.6 mm/s of shift, and a p electron −0.4."]}, "run_times": {"this_property": ["r²SCAN single point with electric field gradients, 2 runs (19 atoms): 24 s (400 k-points) and 46 s (686 k-points) on 16 vCPUs.", "r²SCAN single point (19 atoms, 400 k-points): 55 s on 16 vCPUs (Intel Xeon).", "Together these used 33 vCPU-minutes."]}}